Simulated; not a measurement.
{"formula": "Na3LaNp2Se6", "space_group": "C2/m", "property": "Mössbauer parameters", "of": {"nucleus": "237Np"}, "method": {"name": "r²SCAN+rVV10", "program": "dft", "known_error": "In our tests its isomer shifts missed 6 measured ones by 6 mm/s on average, of a range of 92."}, "notes": ["The parameters are for atoms at rest. They are calculated with harder PAW data than usual. Velocities are for the γ ray of 59.54 keV. The coupling is eQVzz, for the ground level's tabulated quadrupole moment Q of +3886 mb (Stone, IAEA, INDC(NDS)-0833, 2021).", "The isomer shift is against NpAl₂, from the density at the nucleus by a straight line that is fitted to the measured shifts of 6 sites. So few sites, of which only one is in a metal, make the known error itself unsure. The one of Np(VI) was missed by 16 mm/s when it was left out of the fit. We haven't compared this nucleus's calculated couplings with measured ones.", "Spin–orbit coupling is left out, which can move the gradients at and beside Np. In our tests it moved some heavy elements' by next to nothing, and Bi's in Bi₂Se₃ by over half.", "The gradients are those of the magnetic state, whose order, uneven filling of the orbitals or slight distortion can give a site a gradient or an asymmetry that the structure's symmetry forbids.", "The remaining notes are on the crystal's structure and ground state.", "A partly filled 5f shell has several states in r²SCAN, and a calculation can end in one that is up to 0.1 eV per atom above the lowest, with another gap and another ranking of the magnetic orders.", "The ground state's moments on neptunium are the spins alone, without the orbital moments that spin–orbit coupling brings. The real moments on neptunium, and their order, may be quite different, or they may vanish.", "r²SCAN puts the filled 5f levels of neptunium too high and the empty ones too low, so the real gap may be much wider than r²SCAN's.", "With spin–orbit coupling a gap in r²SCAN+rVV10 is usually too narrow, so it needn't be nearer the real one than the gap without.", "r²SCAN+rVV10 can choose the wrong magnetic order, or give one to a crystal that really has none."], "caution": "The crystal's structure or ground state is in some doubt; see the notes after the results.", "structure": {"cell": {"a": 7.411, "b": 12.836, "c": 7.264, "beta": 109.89}, "sites": [["Na", "2a", 0, 0, 0], ["Na", "4g", 0, 0.334, 0], ["La", "2d", 0, 0.5, 0.5], ["Np", "4h", 0, 0.1667, 0.5], ["Se", "4i", 0.2413, 0, 0.7401], ["Se", "8j", 0.2492, 0.3306, 0.7392]], "relaxed_in": "r²SCAN+rVV10", "starting_structure": "a calculated one from the Alexandria database"}, "values": {"sites": {"Np": {"isomer_shift_mm_per_s": 23, "quadrupole_coupling_mm_per_s": null}}}, "ground_state": {"method": "r²SCAN+rVV10", "program": "dft", "energy_above_hull_meV_per_atom": 0, "magnetic_order": "ferromagnetic", "kind_of_order_is_decided_in_this_method": false}, "notes_on_the_results": {"notes": ["At Np the calculation gives a quadrupole coupling eQVzz of +18.09 mm/s, from Vzz = +9.24 at 56° to its shortest bond (to Se) and η = 0.04, with Vzz in 10²¹ V/m².", "No quadrupole coupling is given as a value, since the f shell may be partly filled, and this calculation can't be relied on for which of its orbitals are filled.", "No hyperfine field is given, since at Np it usually comes mostly from the 5f electrons' orbital moment, which needs spin–orbit coupling.", "The remaining notes are on the crystal's structure and ground state.", "The magnetic order is undecided, since the lowest states are too close to rank with confidence.", "The gap depends on the order: in r²SCAN+rVV10 and on the same k-points, another state, with opposed spins and no net moment, has a gap that is 0.33 eV wider."]}, "run_times": {"this_property": ["r²SCAN+rVV10 single point with electric field gradients (12 atoms, 144 k-points, spin-polarised, 800 eV cutoff): 2.9 min on 16 vCPUs (Intel Xeon)."]}}